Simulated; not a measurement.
{"formula": "Sr4PdIn", "space_group": "C2/c", "property": "orbital make-up of the electronic states", "method": {"name": "r²SCAN, with Löwdin's projections of the states", "program": "our DFT code", "known_error": "In our tests on 61 crystals, our DFT code and VASP agreed within 0.05 eV on a centre and 1 point on a share nine times in ten, but another choice of orbitals often changes a share by 10 to 60% of itself, and typically moves a centre by 0.1 eV, or by 0.3 for an early metal's d and 0.7 for a metal's p."}, "notes": ["Our DFT code projects the states on free atoms' orbitals, made orthogonal by Löwdin's method, and our own script averages over energy, so counts and shares are approximate.", "A shell's centre is the mean energy of the middle 80% of its filled states, over all its element's atoms, and its marks are the means around their 10% and 90% points. Its count includes its share of the bonds, so a formally empty shell has one too.", "Energies are from the Fermi level, and states are counted down to −12 eV, or −17 for In 5s and In 5p. A shell may have gaps between its marks, so its centre is a mean and needn't be a level. Weight in a distant band can pull a mark far out, and the centre too.", "Densities of states are of both spins, and are converged to about 5%, except beside narrow peaks and in dips. Those at the Fermi level are averaged over about 0.1 eV, so beside a steep edge they take in its tail.", "The rest of the states lies in shells that aren't named, such as most elements' outer s, or in no orbital, as between the atoms. Most metals' empty p shells aren't projected on, so their neighbours' counts and shares take in part of that weight.", "The empty d shell of Sr is projected on for the shares, and not for the counts.", "The d shell of Sr is wide enough to take in part of the neighbours' states, so its weight at the Fermi level can be too high.", "These states are calculated without spin–orbit coupling, which would split In 5p."], "caution": "The crystal's structure or ground state is in some doubt; see the notes after the results.", "values": {"filled_shells": {"Pd 4d": {"electrons_per_atom": 9.7, "centre_eV": -2.8, "lower_mark_eV": -3.0, "upper_mark_eV": -2.4}, "In 5s": {"electrons_per_atom": 1.7, "centre_eV": -5.17, "lower_mark_eV": -5.6, "upper_mark_eV": -3.1}, "In 5p": {"electrons_per_atom": 3.6, "centre_eV": -0.94, "lower_mark_eV": -2.0, "upper_mark_eV": -0.2}}, "states_at_the_fermi_level_per_eV_per_atom": 0.61, "mean_states_per_eV_per_atom_in_ranges_from_the_fermi_level": {"−1.5 to 0 eV": 0.61, "−0.3 to 0 eV": 0.54, "0 to 0.3 eV": 0.7, "0 to 1.5 eV": 0.96}, "shares_at_the_fermi_level_percent": {"Sr 4d": 54, "In 5p": 24, "Pd 4d": 1, "In 5s": 1, "the rest": 20}, "states_at_the_fermi_level_per_eV_per_atom_of_its_element": {"Sr 4d": 0.49, "Pd 4d": 0.05, "In 5s": 0.021, "In 5p": 0.86}}, "structure": {"cell": {"a": 10.118, "b": 14.905, "c": 7.172, "beta": 121.21}, "sites": [["Sr", "8f", 0.1189, 0.1745, 0.085], ["Sr", "8f", 0.2113, 0.4397, 0.2874], ["Pd", "4e", 0, 0.0042, 0.25], ["In", "4e", 0, 0.6354, 0.25]], "relaxed_in": "r²SCAN", "starting_structure": "a calculated one from the Alexandria database"}, "ground_state": {"method": "r²SCAN", "program": "our DFT code", "energy_above_hull_meV_per_atom": 63, "magnetic_order": "ferromagnetic", "kind_of_order_is_decided_in_this_method": false}, "notes_on_the_results": {"notes": ["Within 1.5 eV of the Fermi level the density of states, per eV and atom and averaged over about 0.1 eV, is highest (1.15) at +1.05 eV. Within 1.5 eV of the Fermi level it is lowest (0.49) at −1.40 eV.", "The remaining notes are on the crystal's structure and ground state.", "The magnetic order is undecided, since no order with opposed spins was tried. DFT often gives a metal weak moments that the real one lacks, so this one's may not be real."]}, "run_times": {"this_property": ["Our DFT code, r²SCAN single point with density of states, 2 runs (12 atoms, 6×6×6 k-mesh, 11×11×11 k-mesh for the density of states, spin-polarised): 8.1 to 8.9 min each on 16 vCPUs (AMD EPYC).", "Of these, the runs added for the analysis of the shells (methods run: r²SCAN) used 2.2 vCPU-hours.", "Of these, the runs added for the analysis of the Fermi level (methods run: r²SCAN) used 2.4 vCPU-hours.", "A calculation may also rest on runs that weren't added for it."]}}